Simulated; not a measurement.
{"material": "amorphous Sb₁₅Se₈₅", "nominal_atomic_percent": {"Sb": 15.0, "Se": 85.0}, "how_its_cells_were_made": "A learned potential (a NEP) cooled 6 melts of about 100 atoms (starting temperature 1200 K) at 0.7 K/ps, under 0.3 GPa, and another, PET-MAD, annealed them. VASP, in r²SCAN+rVV10 without spin, then relaxed each glass's atoms and volume at 0 K. The melts were cooled under a load, which was chosen to bring six trial glasses near their measured densities. So fast a quench leaves more disorder than a real glass has, and the composition may really crystallise or unmix.", "cells": 6, "density": {"method": "The volume that VASP's r²SCAN+rVV10 gave after the learned potential's quench.", "known_error": "It was about 4% under the measured density in 32 chalcogenide glasses and films.", "g_per_cm3": 4.58}, "thermal_conductivity": {"method": "Calculated by the harmonic theory of Allen and Feldman, in r²SCAN+rVV10 without spin, by our plane-wave PAW DFT code. That relaxed each cell's atoms again at its volume, to 0.003 eV/Å, and found its force constants by perturbation theory, at 300 eV and Γ. They were interpolated to 4×4×4 wavevectors, with the long-ranged forces of the Born charges. Those forces are left out in cells 1, 2 and 3, where the filled and empty levels at that k-point, which may be a defect's, lie within 0.5 eV, and the levels there are smeared by 0.05 eV. A mode's diffusivity sums its couplings to the others by the heat flux, and we gave that sum's delta function a Gaussian's standard deviation of 0.31 to 0.35 meV, which is four spacings of the lower half of the modes. The modes have Bose–Einstein statistics, and the structure is frozen at every temperature. Anharmonicity, the long free paths of sound waves, any electrons' heat and a film's interfaces are left out.", "known_error": "It usually reads low, and it failed its check on changes. For about 35 chalcogenide glasses and films at room temperature, it gave a median of about 0.75 of the measured value, and 0.6 to 1.15 for eight in ten. Most bulk selenides read about 0.7, as did Ge₂Sb₂Te₅, the best-measured film, while one laboratory's films and two Te-rich glasses mostly read high. It followed the changes among bulk Ge–Ga–Se glasses, but among like tellurides it did worse than assuming none. Other temperatures are unchecked, and many such glasses soften or crystallise below 600 K.", "numerical_tests": "In tests on about ten chalcogenide cells, another k-point moved the value at 300 K by up to 4%, and the recommended 500 eV by about 1% at most. Leaving out the Born charges' forces lowered it by 2 to 6%. VASP's force constants, with our own sum, gave 7% more in one cell. Twice the atoms moved GeSe₂'s by −1 ± 3%.", "cautions": ["Some of these results are doubtful; see the notes after them."], "at_300_k_w_per_m_k": 0.134, "its_standard_error_over_the_cells": 0.002, "by_cell_at_300_k_w_per_m_k": {"1": 0.144, "2": 0.132, "3": 0.132, "4": 0.135, "5": 0.133, "6": 0.131}, "thermal_diffusivity_at_300_k_mm2_per_s": 0.105, "by_temperature_w_per_m_k": {"100 K": 0.125, "150 K": 0.131, "200 K": 0.133, "250 K": 0.134, "300 K": 0.134, "400 K": 0.135, "500 K": 0.135, "600 K": 0.136}, "notes_on_the_results": {"cautions": ["In cells 1, 2 and 3, some interpolated modes away from Γ are imaginary, and are left out."]}}, "minimum_thermal_conductivity": {"method": "Cahill and Pohl's formula, for comparison, with the speeds of sound from Voigt's averages of VASP's r²SCAN+rVV10 elastic constants. For those a learned potential proposed how the ions follow a strain.", "known_error": "It reads high. For about 35 chalcogenides, the value at 300 K was a median 1.3 times the measured one, and 1.1 to 2.1 for eight in ten. Such cells' Young's moduli average about 14% under the measured ones, so the speeds are probably a little low.", "longitudinal_and_transverse_speeds_km_per_s": [2.02, 1.06], "at_300_k_w_per_m_k": 0.23, "at_high_temperature_w_per_m_k": 0.23}, "thermodynamics": {"method": "Our harmonic sums over the same r²SCAN+rVV10 modes of our DFT code, at constant volume.", "known_error": "They weren't checked against measurements. They leave out anharmonicity, expansion, the glass transition and the configurational entropy.", "heat_capacity_j_per_g_k": {"100 K": 0.218, "150 K": 0.252, "200 K": 0.268, "250 K": 0.276, "300 K": 0.28, "400 K": 0.285, "500 K": 0.288, "600 K": 0.289}, "vibrational_entropy_at_300_k_j_per_k_and_mole_of_atoms": 45.2, "zero_point_energy_mev_per_atom": 23.0}, "vibrations": {"method": "Our sums over the same harmonic r²SCAN+rVV10 modes and Allen–Feldman diffusivities of our DFT code, with the cells pooled. A participation ratio is 1 where all atoms share a mode's energy equally.", "known_error": "They weren't checked against measurements. In four cells of various glasses, VASP's wavenumbers agreed within about 5 cm⁻¹ (root mean square). So small a cell describes the lowest band poorly, and overstates a localised mode's participation ratio.", "columns": ["per cent of the modes", "their mean diffusivity in mm²/s", "per cent of the conductivity at 300 K", "their mean participation ratio at Γ", "per cent of the infrared intensity at Γ, by the Born charges of cells 4, 5 and 6"], "by_wavenumber_per_cm": {"0 to 20": [3.9, 0.4, 15.4, 0.45, 0.7], "20 to 40": [11.2, 0.246, 27.4, 0.51, 2.5], "40 to 60": [13.2, 0.17, 22.2, 0.49, 3.6], "60 to 80": [11.5, 0.122, 13.7, 0.44, 5.3], "80 to 100": [10.3, 0.093, 9.4, 0.39, 7.5], "100 to 120": [8.8, 0.062, 5.3, 0.31, 8.9], "120 to 140": [5.1, 0.029, 1.4, 0.15, 5.7], "140 to 160": [2.1, 0.011, 0.2, 0.06, 7.0], "160 to 180": [2.8, 0.017, 0.5, 0.08, 13.7], "180 to 200": [5.0, 0.022, 1.0, 0.1, 19.0], "200 to 220": [7.2, 0.023, 1.5, 0.15, 13.5], "220 to 240": [5.9, 0.018, 0.9, 0.13, 5.1], "240 to 260": [7.4, 0.011, 0.7, 0.1, 4.8], "260 to 280": [4.6, 0.005, 0.2, 0.06, 2.2], "280 to 300": [0.9, 0.001, 0.0, 0.03, 0.4], "300 to 320": [0.1, 0.0, 0.0, 0.02, 0.0]}}, "run_times": ["r²SCAN+rVV10 relaxation, perturbation theory and Allen–Feldman sums in our DFT code, 3 runs (97 to 104 atoms): 1,151 to 2,928 s each on 16 vCPUs (AMD EPYC).", "r²SCAN+rVV10 relaxation, perturbation theory with a field and Allen–Feldman sums in our DFT code, 3 runs (97 to 103 atoms): 1,058 to 4,084 s each on 16 vCPUs (AMD EPYC)."]}